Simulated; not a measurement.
{"formula": "MnSn(BO3)2", "space_group": "R-3", "property": "surface energy and band edges", "of": {"face": "(0 0 0 1)", "termination": "half a plane of Mn, with BO3 at 1.34 Å beneath it as cut"}, "method": {"name": "r²SCAN+U (U = 1.7 eV on Mn) on a slab, with HSE06 for the band edges that are marked so", "program": "dft", "known_error": "Magnets with a gap are untested, and on ten faces of other crystals ionisation energies were on average 0.8 eV too low in r²SCAN and 0.4 eV off in HSE06, and up to 1.7 and 1.1 too low. No slab in those tests had a U."}, "notes": ["The slab was started in the crystal's magnetic order, and no other was tried at the face.", "The band edges are the crystal's own, and leave out the face's states in the gap.", "The moments are sizes, for each element's outermost atoms, however deep those lie. Each is within a sphere whose radius is about 0.4 of its atom's shortest bond, so a change in that bond at the face changes the value by that alone.", "The cut leaves half of one plane on each side, and a face that ends in a whole plane can have very different values.", "The cut breaks 15.1 Mn–O (2.21 Å) bonds per nm², for the two new faces together.", "With a U, the d or f electrons at a face may have several states, and no other was sought.", "The slab is bare and stoichiometric. A learned potential (PET-OMat) chose its cut and starting positions, from which r²SCAN+U relaxed it, with its middle held. A reconstruction may have been missed.", "The values leave out spin–orbit coupling.", "The remaining notes are on the crystal's structure and ground state.", "In our tests on oxides of divalent Mn or Ni, the gap in r²SCAN with a U was mostly too narrow, by up to 1.8 eV.", "r²SCAN+U can choose the wrong magnetic order, or give one to a crystal that really has none."], "values": {"surface_energy_J_per_m2": 1.07, "ionisation_energy_eV": 4.96, "electron_affinity_eV": 1.83, "ionisation_energy_hse06_eV": 5.61, "electron_affinity_hse06_eV": 1.46, "gap_at_face_eV": 2.54, "empty_surface_states_below_conduction_bottom_eV": 0.59, "tensile_surface_stress_averaged_over_directions_N_per_m": -2.6, "outer_atoms_move_out_from_slab_middle_A": {"Mn": -0.61}, "moment_within_spheres_of_topmost_atoms_μB": {"Mn": 3.95}, "their_moment_within_spheres_in_the_crystal_μB": {"Mn": 4.33}}, "structure": {"cell": {"a": 4.784, "c": 15.337}, "sites": [["Mn", "3a", 0, 0, 0], ["Sn", "3b", 0, 0, 0.5], ["B", "6c", 0, 0, 0.2449], ["O", "18f", 0.0132, 0.2941, 0.2459]], "relaxed_in": "r²SCAN+U (U = 1.7 eV on Mn)", "starting_structure": "a measured one from the Crystallography Open Database", "slab": {"atoms": 80, "thickness_A": 20.4, "surface_cell": {"a": 4.78, "b": 8.29, "gamma": 90.0}}}, "ground_state": {"method": "r²SCAN+U", "program": "dft", "energy_above_hull_meV_per_atom": 0, "magnetic_order": "antiferromagnetic"}, "run_times": {"this_property": ["The learned potential PET-OMat, first guess at the structure, which DFT may not use (20 atoms): 10 s on 4 vCPUs (Intel Xeon).", "The learned potential PET-OMat, screening and relaxations of candidate slabs, 4 runs: from 1.8 min (at most 96 atoms, 1 face) to 12 min (at most 200 atoms, 5 faces) on 16 vCPUs (Intel Xeon), summing to 19 min.", "r²SCAN+U relaxation in a fixed cell, 8 runs (spin-polarised, cell with vacuum): from 45 s (40 atoms, 12 k-points, 5 steps) to 2.0 min (60 atoms, 12 k-points, 6 steps) on 16 vCPUs (AMD EPYC), summing to 8.9 min.", "r²SCAN+U single point, 15 runs (spin-polarised): from 11 s (20 atoms, 75 k-points) to 87 s (80 atoms, 15 k-points, cell with vacuum) on 16 vCPUs (AMD EPYC), summing to 10 min.", "r²SCAN+U single point with band energies, 6 runs (spin-polarised): from 7 s (20 atoms, 36 k-points, bands at 1 k-point) to 3.7 min (80 atoms, 15 k-points, bands at 29 k-points, cell with vacuum) on 16 vCPUs (AMD EPYC), summing to 12 min.", "HSE06 single point with band energies (20 atoms, 36 k-points, bands at 3 k-points, spin-polarised): 26 s on 16 vCPUs (AMD EPYC).", "HSE06 single point, 4 runs (spin-polarised, cell with vacuum): from 9.0 min (40 atoms, 9 k-points) to 25 min (60 atoms, 6 k-points) on 16 vCPUs (AMD EPYC), summing to 64 min.", "Together these used 31 vCPU-hours.", "These runs were for 4 cuts of its faces together."]}}